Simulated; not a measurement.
{"formula": "La2Ta3O8S2", "space_group": "Pnnm", "property": "point defect", "of": {"defect": "Ta vacancy", "site": ["Ta", "4e", 0, 0, 0.287]}, "method": {"name": "HSE06 supercell at one k-point, with the atoms held where r²SCAN left them after a search in PBEsol, and corrected for its size", "program": "VASP 6.6.1, with our DFT code for the band gap and the permittivities, and pydefect 0.10.1 for the correction"}, "notes": ["The remaining notes are on the crystal's structure and ground state.", "The gap in r²SCAN is typically 20 to 30% too narrow, by our tests."], "caution": "Some of these results are doubtful; see the notes after them.", "values": {"host_band_gap_eV": 1.8, "stable_charges": null, "transition_levels": [{"charges": "+1/0", "above_valence_band_eV": 0.48, "below_conduction_band_eV": 1.32}, {"charges": "0/-1", "above_valence_band_eV": null, "below_conduction_band_eV": null}, {"charges": "-1/-2", "above_valence_band_eV": null, "below_conduction_band_eV": null}, {"charges": "-2/-3", "above_valence_band_eV": 1.17, "below_conduction_band_eV": 0.63}]}, "structure": {"cell": {"a": 9.893, "b": 11.83, "c": 7.657}, "sites": [["La", "4g", 0.2055, 0.3353, 0], ["La", "4g", 0.2713, 0.8449, 0], ["Ta", "4e", 0, 0, 0.287], ["Ta", "8h", 0.1365, 0.5809, 0.2502], ["O", "4g", 0.1332, 0.554, 0], ["O", "4g", 0.3493, 0.0498, 0], ["O", "8h", 0.0558, 0.3976, 0.2559], ["O", "8h", 0.1969, 0.9756, 0.2656], ["O", "8h", 0.2129, 0.7226, 0.25], ["S", "4g", 0.0195, 0.1327, 0], ["S", "4g", 0.4822, 0.6536, 0]], "relaxed_in": "r²SCAN", "starting_structure": "a calculated one from the Materials Project"}, "ground_state": {"method": "r²SCAN", "program": "our DFT code", "energy_above_hull_meV_per_atom": 0, "magnetic_order": "none"}, "notes_on_the_results": {"notes": ["Charges from +3 to −3 were calculated, in a supercell of 120 atoms whose images lie 12.5 Å apart. There, at one mean-value k-point, away from Γ, VASP relaxed 22 defect structures with PBEsol, and then, with r²SCAN, the best at each charge that the defect held. A relaxation stops, often at its first step in the second functional, once it is predicted to gain under 4 meV more in the first or 8 meV in the second, and that gain is counted. One that runs out of steps may have up to 50 meV left. The size correction (after Kumagai and Oba) uses a static permittivity of 17 to 29 by axis. Of two sites it is on the one that is lowest at a charge of +1, by 1.95 eV in PBEsol. Its other charges were started only there, and on another site its levels may differ.", "VASP then ran HSE06 on five of the defect's structures and on the perfect cell, with the atoms held. Those are the states that were stable in r²SCAN or might become so, and the hybrid hasn't tested any other charge. The valence-band top is the perfect cell's highest level, moved by r²SCAN's step from its k-point to the true top, and the gap of 1.8 eV is HSE06's by our DFT code. These values leave out spin–orbit coupling, which narrows the ground state's gap by 0.02 eV.", "The study in r²SCAN has these doubts. The closed shell at a charge of −1 came out unstable beside a stable open one, from whose structure it wasn't started. So a lower form or spin of it may have been missed, and its energy and levels aren't settled. That charge may be the lowest in mid-gap, so the energy there isn't settled. Two or more of the vacancy's holes can bond the anions around it in many ways, and the search began from few of those. In our tests on cations' vacancies a wider one lowered some states by over 1 eV, and changed the stable charges of 25 of 38, mostly by adding a positive one low in the gap. So at the charges that hold that many holes the energy may be too high, and a stable charge or a level may be missing or wrong. The hybrid ran only on its structures, so a level beside a charge of −1 isn't settled here either.", "As the Fermi level rises through the gap, the defect's charge seems to go from +1 to 0, then −1, then −2, then −3. (+1/0) lies 0.48 eV above the valence-band top and 1.32 eV below the conduction-band bottom. (0/−1) isn't settled, and came out 0.62 eV above the valence-band top and 1.18 eV below the conduction-band bottom. (−1/−2) isn't settled, and came out 0.88 eV above the valence-band top and 0.92 eV below the conduction-band bottom. (−2/−3) lies 1.17 eV above the valence-band top and 0.63 eV below the conduction-band bottom.", "Counting from the valence-band top, the study from r²SCAN's energies, in the same gap, has (+1/0) at 0.65 eV; (0/−2) at 0.80 eV; (−2/−3) at 1.19 eV. Not all of that study's levels are settled.", "At a charge of +1, its 2 nearest O (at first 1.98 Å away) move about 0.2 Å outwards. At a charge of 0, with one unpaired electron and 72% of the atoms' spin on one Ta, its 2 nearest O (at first 1.98 Å away) move about 0.2 Å outwards. At a charge of −1, its 2 nearest O (at first 1.98 Å away) move about 0.2 Å outwards. At a charge of −2, with one unpaired electron and 76% of the atoms' spin on one Ta, its 2 nearest O (at first 1.98 Å away) move about 0.2 Å outwards. At a charge of −3, its 2 nearest O (at first 1.98 Å away) move about 0.15 Å outwards.", "In the study in r²SCAN, the last hole at a charge of +1 is bound hardly more deeply, if at all, than one that traps itself in the perfect crystal, which gains at least 0.54 eV with its self-interaction avoided. So it may belong or pass to the host, and that charge may not be stable."], "on_the_method": {"known_error": "This sort of defect wasn't checked systematically, but donors' levels deeper than 0.1 eV were 0.3 eV from measured ones on average, and anion vacancies' 0.5 eV."}}, "run_times": {"this_property": ["Our DFT code, r²SCAN single point (60 atoms, 12 k-points): 35 s on 4 vCPUs (AMD EPYC).", "Our DFT code, HSE06 single point with band energies (60 atoms, 12 k-points, bands at 2 k-points): 12 min on 32 vCPUs (AMD EPYC).", "Our DFT code, r²SCAN single point with band energies (60 atoms, 24 k-points, bands at 4 k-points): 19 s on 16 vCPUs (AMD EPYC).", "Our DFT code, r²SCAN DFPT Γ-point phonons, permittivity and Born charges with their ground state (60 atoms, 24 k-points, further k-points of its own for the field's response): 13 min on 16 vCPUs (Intel Xeon).", "pydefect, finite-size charge corrections, 31 runs: 2 to 3 s each on 4 vCPUs, summing to 74 s.", "Its runs, timed or not, include those on the perfect crystal, and the semilocal search for the defect's structures."]}}